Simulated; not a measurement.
{"formula": "Ag3AlF6", "space_group": "Fm-3m", "property": "orbital make-up of the electronic states", "method": {"name": "r²SCAN, with Löwdin's projections of the states", "program": "our DFT code", "known_error": "In our tests on 61 crystals, our DFT code and VASP agreed within 0.05 eV on a centre and 1 point on a share nine times in ten, but another choice of orbitals often changes a share by 10 to 60% of itself, and typically moves a centre by 0.1 eV, or by 0.3 for an early metal's d and 0.7 for a metal's p."}, "notes": ["Our DFT code projects the states on free atoms' orbitals, made orthogonal by Löwdin's method, and our own script averages over energy, so counts and shares are approximate.", "A shell's centre is the mean energy of the middle 80% of its filled states, over all its element's atoms, and its marks are the means around their 10% and 90% points. Its count includes its share of the bonds, so a formally empty shell has one too.", "What a shell has below the lowest energy that is counted, as in the 2s bands of N, O and F, is left out, so its count can be short.", "Energies are from the valence-band top, and states are counted down to −12 eV. A shell may have gaps between its marks, so its centre is a mean and needn't be a level. Weight in a distant band can pull a mark far out, and the centre too.", "The shares of the highest filled and the lowest empty state are means over any states that are degenerate with them. Those within 0.3 eV can differ, since a flatter band nearby can outweigh that state.", "The remaining notes are on the crystal's structure and ground state.", "r²SCAN puts Cu's and Ag's filled d levels too high, so such a compound's gap is typically 1 to 2 eV too narrow, and can close."], "caution": "Some of these results are doubtful; see the notes after them.", "values": {"filled_shells": {"Ag 4d": {"electrons_per_atom": 10.0, "centre_eV": -2.02, "lower_mark_eV": -3.4, "upper_mark_eV": -0.5}, "Al 3p": {"electrons_per_atom": 0.5, "centre_eV": -5.8, "lower_mark_eV": -6.3, "upper_mark_eV": -3.9}, "F 2p": {"electrons_per_atom": 5.7, "centre_eV": -4.67, "lower_mark_eV": -6.4, "upper_mark_eV": -2.9}}, "shares_within_0.3_eV_of_the_valence_band_top_percent": {"Ag 4d": 84, "F 2p": 13, "the rest": 2}, "shares_within_0.3_eV_of_the_conduction_band_bottom_percent": {"F 2p": 4, "the rest": 96}, "shares_of_the_highest_filled_state_percent": {"Ag 4d": 82, "F 2p": 16, "the rest": 1}, "shares_of_the_lowest_empty_state_percent": {"F 2p": 1, "the rest": 99}}, "structure": {"cell": {"a": 8.214}, "sites": [["Ag", "4a", 0, 0, 0], ["Ag", "8c", 0.25, 0.25, 0.25], ["Al", "4b", 0.5, 0.5, 0.5], ["F", "24e", 0.2821, 0, 0]], "relaxed_in": "r²SCAN", "starting_structure": "a calculated one from the Open Quantum Materials Database"}, "ground_state": {"method": "r²SCAN", "program": "our DFT code", "energy_above_hull_meV_per_atom": 96, "magnetic_order": "none"}, "notes_on_the_results": {"notes": ["The rest of the states lies in shells that aren't named, such as most elements' outer s, or in no orbital, as between the atoms. At the conduction-band bottom it is so large that the named shells are a poor description. Most metals' empty p shells aren't projected on, so their neighbours' counts and shares take in part of that weight.", "The remaining notes are on the crystal's structure and ground state.", "Another structure of this formula, one from OQMD in space group C2/m, lies 96 meV per atom below the crystal."]}, "run_times": {"this_property": ["Our DFT code, r²SCAN single point with density of states (10 atoms, 6×6×6 k-mesh, 12×12×12 k-mesh for the density of states): 5 s on 16 vCPUs (AMD EPYC)."]}}